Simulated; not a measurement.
{"formula": "Ba2MnPt3Sb4", "space_group": "P-4m2", "property": "plasma frequency and Fermi velocity", "method": {"name": "r²SCAN+rVV10", "program": "The DFT code and BoltzTraP2 26.3.1", "known_error": "In our tests on 28 metals, its plasma frequencies missed the measured ones by 13% in the median and were mostly too high, most of all in the magnets Fe and FeSn, at 1.7 and 2.6 times the measured."}, "notes": ["BoltzTraP2 interpolated the bands from 1365 irreducible k-points. The sums over the Fermi surface are at 300 K, without spin–orbit coupling. The plasma frequency is Drude's, unscreened. All electrons are taken to have one mean free path λ, which isn't calculated. Correlations that make electrons heavier are left out.", "These are the figures of the magnetic order that is given, and can change much with that order.", "The remaining notes are on the crystal's structure and ground state.", "r²SCAN+rVV10 can give a metal moments that are too large, or that the real one lacks, and can choose the wrong order."], "caution": "The crystal's structure or ground state is in some doubt; see the notes after the results.", "values": {"plasma_frequency_eV": 3.35, "rms_fermi_velocity_1e5_m_per_s": 5.2, "resistivity_times_mean_free_path_1e-16_ohm_m2": 26.8, "lowest_plasma_frequency_eV": 2.09, "highest_plasma_frequency_eV": 3.82, "resistivity_times_mean_free_path_along_best_axis_1e-16_ohm_m2": 20.6, "resistivity_times_mean_free_path_along_worst_axis_1e-16_ohm_m2": 66.7, "spin_polarisation_of_current_percent": 32}, "structure": {"cell": {"a": 4.719, "c": 10.907}, "sites": [["Ba", "2g", 0, 0.5, 0.2503], ["Mn", "1a", 0, 0, 0], ["Pt", "1b", 0.5, 0.5, 0], ["Pt", "2g", 0, 0.5, 0.6184], ["Sb", "1c", 0.5, 0.5, 0.5], ["Sb", "1d", 0, 0, 0.5], ["Sb", "2g", 0, 0.5, 0.8683]], "relaxed_in": "r²SCAN+rVV10", "starting_structure": "a calculated one from the Alexandria database"}, "ground_state": {"method": "r²SCAN+rVV10", "program": "dft", "energy_above_hull_meV_per_atom": 45, "magnetic_order": "ferromagnetic", "kind_of_order_is_decided_in_this_method": false}, "notes_on_the_results": {"notes": ["The plasma frequency is 3.82 eV in the ab plane and 2.09 along c, with a root mean square of 3.35.", "The resistivity times λ is 20.6 × 10⁻¹⁶ Ω m² in the ab plane and 66.7 along c, with a harmonic mean of 26.8.", "The mean plasma frequency is 2.72 eV for the majority spin and 1.95 eV for the minority spin, which add in squares. In these sums the two spins have 0.21 and 0.17 states per eV and atom, with root-mean-square velocities of 5.67 and 4.54 × 10⁵ m/s. With one relaxation time, the current's spin polarisation is 32%, in favour of the majority spin.", "The remaining notes are on the crystal's structure and ground state.", "The magnetic order is undecided, since the lowest states are too close to rank with confidence."]}, "run_times": {"this_property": ["r²SCAN+rVV10 single point with band energies, 11 runs (10 atoms, 512 k-points, spin-polarised): from 27 s (bands at 40 k-points) to 87 s (bands at 320 k-points) on 16 vCPUs (AMD EPYC), summing to 12 min.", "BoltzTraP2, band interpolation and Boltzmann transport, 5 runs (10 atoms, 10 bands): from 8 s (228 irreducible k-points) to 33 s (1,365 irreducible k-points) on 4 vCPUs (AMD EPYC), summing to 75 s.", "Together these used 3.2 vCPU-hours."]}}